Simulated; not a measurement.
{"formula": "U4PdGa12", "space_group": "Im-3m", "property": "relaxed structure and formation energy", "method": {"name": "r²SCAN", "program": "dft", "known_error": "On compounds of Pa to Cm in our tests, with or without rVV10, it missed over 50 measured formation enthalpies by 0.07 to 0.08 eV per atom and 147 volumes by 2.2% on average."}, "notes": ["A learned potential took the relaxation's first steps, and DFT finished it. No distortion of lower symmetry was looked for, except any that an order of spins or orbitals brings, so the crystal may be unstable against one.", "The values with spin–orbit coupling rest on a further run, with no atom moved and the spins started along c. All the others leave it out. With Pa to Cm we haven't tested the coupling's effect on the formation energy against measurement, and it can differ much between functionals and between programs.", "The hull is built from a list of measured and predicted phases of these elements, in the same method. Most of those were relaxed by a learned potential and then loosely by DFT, which in a few left the potential's cell as it was.", "In our tests the cohesive energies of 22 transition metals missed by 0.4 eV per atom on average, and a compound carries its elements' errors in proportion.", "In our tests the cohesive energies of Th to Cm missed by up to 1 eV per atom.", "The states at the Fermi level are averaged over about 0.1 eV.", "A label such as Ga1 counts that element's sites, in the structure's order.", "Our list of phases has no other structure of this formula, so none was compared.", "A partly filled 5f shell has several states in r²SCAN, and a calculation can end in one that is up to 0.1 eV per atom above the lowest, with another gap and another ranking of the magnetic orders. In our tests, r²SCAN's volumes for metals with moments on uranium ran from 4% too small to 7% too large.", "The moments on uranium are the spins alone, without the orbital moment, which opposes the spin and is usually as large or larger. The real moments on uranium, and their order, may be quite different, and in many such metals they vanish.", "Uranium has no stable isotope, so this crystal is radioactive.", "DFT can miss strong correlation in the 5f bands of uranium, so the real states at the Fermi level may be quite different.", "r²SCAN can give a metal moments that are too large, or that the real one lacks, and can choose the wrong order."], "structure": {"cell": {"a": 8.615}, "sites": [["U", "8c", 0.25, 0.25, 0.25], ["Pd", "2a", 0, 0, 0], ["Ga", "12d", 0.25, 0, 0.5], ["Ga", "12e", 0.2947, 0, 0]], "relaxed_in": "r²SCAN", "before_relaxation": {"source": "a calculated one from the Materials Project", "space_group": "Im-3m", "cell": {"a": 8.622}, "sites": [["U", "8c", 0.25, 0.25, 0.25], ["Pd", "2a", 0, 0, 0], ["Ga", "12d", 0.25, 0, 0.5], ["Ga", "12e", 0.2955, 0, 0]]}}, "values": {"formation_energy_eV_per_atom": -0.476, "energy_above_hull_meV_per_atom": 0, "cohesive_energy_eV_per_atom": 4.01, "band_gap_eV": 0.0, "states_at_fermi_level_per_eV_per_atom": 0.34, "unenhanced_sommerfeld_coefficient_mJ_per_K2_per_mol_of_atoms": 0.79, "density_g_per_cm3": 9.84, "volume_Å3_per_atom": 18.81, "magnetic_order": "antiferromagnetic", "kind_of_order_is_decided_in_this_method": true, "net_moment_μB_per_formula_unit": 0.0, "formation_energy_with_spin_orbit_eV_per_atom": -0.473, "band_gap_with_spin_orbit_eV": 0.0, "states_at_fermi_level_with_spin_orbit_per_eV_per_atom": 0.37, "dimensions_of_bonding": 3, "is_polar": false, "nearest_neighbours_Å": {"Pd–Ga": 2.54, "Ga–Ga": 2.79, "U–Ga": 3.05}, "neighbours": {"U": "12 Ga (6 at 3.05 and 6 at 3.07 Å) [cuboctahedron]", "Pd": "6 Ga at 2.54 Å [octahedron]", "Ga1": "8 Ga (4 at 2.79 and 4 at 3.05 Å) and 4 U at 3.05 Å [cuboctahedron]", "Ga2": "1 Pd at 2.54 Å, 4 Ga at 2.79 Å and 4 U at 3.07 Å"}, "shortest_distances_of_other_pairs_Å": {"U–Pd": 3.73}, "lowest_mixture_of_other_formulas": [{"formula": "UGa3", "space_group": "Pm-3m", "share_of_atoms": 0.824, "formation_energy_eV_per_atom": -0.396}, {"formula": "UPd2Ga3", "space_group": "P6/mmm", "share_of_atoms": 0.176, "formation_energy_eV_per_atom": -0.576, "structure_is_from": "the Materials Project"}], "energy_above_that_mixture_meV_per_atom": -48}, "notes_on_the_results": {"notes": ["The formation energy is relative to α-U, fcc Pd (ferromagnetic in r²SCAN, unlike the real metal; the moments lower that metal by about 10 meV per Pd atom) and α-Ga.", "The relaxed crystal is itself among the listed phases, one from the Materials Project, and the Materials Project or the COD lists a sample in its space group."]}, "run_times": {"relaxation_and_ground_state": ["r²SCAN single point, 3 runs (17 atoms): from 35 s (6×6×6 k-mesh, light settings) to 84 s (6×6×6 k-mesh, spin-polarised, light settings) on 4 vCPUs (AMD EPYC), summing to 2.6 min.", "r²SCAN single point, 6 runs (spin-polarised): from 40 s (17 atoms, 7×7×7 k-mesh) to 97 s (34 atoms, 128 k-points) on 16 vCPUs (AMD EPYC), summing to 6.7 min.", "r²SCAN relaxation, 2 runs (spin-polarised): 85 s (17 atoms, 5×5×5 k-mesh, 6 steps) and 2.4 min (34 atoms, 54 k-points, 4 steps) on 16 vCPUs (AMD EPYC).", "r²SCAN single point with band energies (34 atoms, 128 k-points, bands at 36 k-points, spin-polarised): 2.2 min on 16 vCPUs (AMD EPYC).", "r²SCAN single point with density of states (34 atoms, 32 k-points, 256-point k-mesh for the density of states, spin-polarised): 56 s on 16 vCPUs (AMD EPYC).", "r²SCAN+SOC single point with density of states (34 atoms, 32 k-points, 256-point k-mesh for the density of states): 34 min on 16 vCPUs (AMD EPYC).", "Together these used 13 vCPU-hours."]}}